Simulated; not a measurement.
{"formula": "MgSb3", "space_group": "Pmm2", "property": "orbital make-up of the electronic states", "method": {"name": "r²SCAN+rVV10, with Löwdin's projections of the states", "program": "our DFT code", "known_error": "In our tests on 61 crystals, our DFT code and VASP agreed within 0.05 eV on a centre and 1 point on a share nine times in ten, but another choice of orbitals often changes a share by 10 to 60% of itself, and typically moves a centre by 0.1 eV, or by 0.3 for an early metal's d and 0.7 for a metal's p."}, "notes": ["Our DFT code projects the states on free atoms' orbitals, made orthogonal by Löwdin's method, and our own script averages over energy, so counts and shares are approximate.", "A shell's centre is the mean energy of the middle 80% of its filled states, over all its element's atoms, and its marks are the means around their 10% and 90% points. Its count includes its share of the bonds, so a formally empty shell has one too.", "Energies are from the Fermi level, and states are counted down to −17 eV. A shell may have gaps between its marks, so its centre is a mean and needn't be a level. Weight in a distant band can pull a mark far out, and the centre too.", "Densities of states are of both spins, and are converged to about 5%, except beside narrow peaks and in dips. Those at the Fermi level are averaged over about 0.1 eV, so beside a steep edge they take in its tail.", "The rest of the states lies in shells that aren't named, such as most elements' outer s, or in no orbital, as between the atoms. Most metals' empty p shells aren't projected on, so their neighbours' counts and shares take in part of that weight.", "These states are calculated without spin–orbit coupling, which would split Sb 5p."], "values": {"filled_shells": {"Sb 5s": {"electrons_per_atom": 1.8, "centre_eV": -9.12, "lower_mark_eV": -11.7, "upper_mark_eV": -4.3}, "Sb 5p": {"electrons_per_atom": 3.6, "centre_eV": -2.73, "lower_mark_eV": -6.9, "upper_mark_eV": -0.7}}, "states_at_the_fermi_level_per_eV_per_atom": 0.3, "mean_states_per_eV_per_atom_in_ranges_from_the_fermi_level": {"−1.5 to 0 eV": 0.52, "−0.3 to 0 eV": 0.29, "0 to 0.3 eV": 0.37, "0 to 1.5 eV": 0.33}, "shares_at_the_fermi_level_percent": {"Sb 5p": 86, "Sb 5s": 8, "the rest": 6}, "states_at_the_fermi_level_per_eV_per_atom_of_its_element": {"Sb 5s": 0.031, "Sb 5p": 0.35}}, "structure": {"cell": {"a": 3.997, "b": 5.958, "c": 4.718}, "sites": [["Mg", "1a", 0, 0, 0], ["Sb", "1b", 0, 0.5, 0.0168], ["Sb", "1c", 0.5, 0, 0.49], ["Sb", "1d", 0.5, 0.5, 0.5926]], "relaxed_in": "r²SCAN+rVV10", "starting_structure": "a calculated one from the Alexandria database"}, "ground_state": {"method": "r²SCAN+rVV10", "program": "our DFT code", "energy_above_hull_meV_per_atom": 108, "magnetic_order": "none"}, "notes_on_the_results": {"notes": ["Within 1.5 eV of the Fermi level the density of states, per eV and atom and averaged over about 0.1 eV, is highest (0.70) at −0.80 eV. Within 1.5 eV of the Fermi level it is lowest (0.25) at +0.90 eV."]}, "run_times": {"this_property": ["Our DFT code, r²SCAN+rVV10 single point with density of states (4 atoms, 432 k-points, 2,618-point k-mesh for the density of states): 37 s on 16 vCPUs (Intel Xeon)."]}}